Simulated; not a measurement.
{"formula": "Ca3Mg7Ag4", "space_group": "C2/m", "property": "optical response and colour of a metal", "method": {"name": "r²SCAN", "program": "dft", "known_error": "In our tests on 21 metals, its reflectance near 633 nm missed the measured one by 4 percentage points in the median, but by 19 to 28 in copper, TiN and AuAl₂, and in an earlier test by 38 in VN."}, "notes": ["The spectrum is that of independent particles, without local fields or spin–orbit coupling. The free electrons' damping isn't calculated, but taken as 0.1 eV. The transitions between bands are smeared by 0.1 eV, and their lifetimes, which would smooth peaks and dips, are left out.", "A reflectance is a flat surface's at normal incidence, and the colour is that of its mirror reflection in daylight. They and ε are means over polarisations. The film is free-standing and has that mean ε, and the sunlight is AM1.5G. The sphere is far smaller than the wavelength, and a value for a range is a mean over photon energy.", "r²SCAN puts the filled d bands of Ag too high, so any transitions from them begin too low, in a true metal by some tenths of an eV.", "The lowest plasmon is taken as the first energy at which ε₁ rises through zero with an ε₂ under 2, or under 5 if that zero is sharp. The strongest peak of energy loss can lie far higher. Over 8 eV ε₁ often grazes zero, so the plasmon can be many eV wide, and another zero could have counted. Its energy hasn't been tested against measurement."], "structure": {"cell": {"a": 16.885, "b": 4.487, "c": 10.653, "beta": 124.35}, "sites": [["Ca", "2a", 0, 0, 0], ["Ca", "4i", 0.3082, 0, 0.297], ["Mg", "2c", 0, 0, 0.5], ["Mg", "4i", 0.1652, 0, 0.4285], ["Mg", "4i", 0.3183, 0, 0.9825], ["Mg", "4i", 0.4888, 0, 0.7036], ["Ag", "4i", 0.1121, 0, 0.8237], ["Ag", "4i", 0.3364, 0, 0.7352]], "relaxed_in": "r²SCAN", "starting_structure": "a calculated one from the Alexandria database"}, "values": {"unscreened_plasma_energy_of_free_electrons_eV": 4.8, "least_unscreened_plasma_energy_over_polarisations_eV": 3.96, "polarisation_of_plasmon_and_onset": "in the direction in which the crystal conducts best", "lowest_plasmon_eV": 9.86, "interband_onset_eV": null, "reflectance_percent": {"450 nm": 75, "550 nm": 83, "633 nm": 85, "650 nm": 85}, "permittivity_at_633_nm": {"ε1": -18, "ε2": 6.7}, "interband_ε2": {"0.5 eV": 131, "0.75 eV": 72, "1 eV": 37, "1.25 eV": 19, "1.5 eV": 13, "2 eV": 6.0, "3 eV": 3.3, "5 eV": 2.5}, "plasmonic_quality_−ε1/ε2_at_633_nm": 2.6, "colour_CIELAB": {"L*": 93, "a*": -1, "b*": 6, "C*": 6}, "sunlight_absorbed_by_an_opaque_piece_percent": 16, "daylight_through_a_10_nm_film_percent": 43, "width_of_hyperbolic_range_eV": 0.0, "absorption_of_a_small_sphere_in_water_um2_per_um3": {"400 to 700 nm": 24, "700 to 1350 nm": 2.0}, "mean_interband_ε2_from_800_to_2500_nm": 47}, "ground_state": {"method": "r²SCAN", "program": "dft", "energy_above_hull_meV_per_atom": 18, "magnetic_order": "none"}, "notes_on_the_results": {"notes": ["The free electrons' plasma energy is 4.80 eV (5.6 along b, 4.7 at 48° from a and 4.0 at 14° from c). The plasmon is given for light polarised in the direction in which the crystal conducts best. With the transitions between bands, the lowest plasmon lies at 9.86 eV, where that polarisation's ε₁ rises through zero and ε₂, with the free electrons' part, is 0.68.", "For light polarised in the direction in which the crystal conducts best, the ε₂ of the transitions between bands is already over 1 at 0.3 eV, the lowest energy that is looked at, so no onset is given. A clear window, in which it stays under 1 just above the plasmon, is looked for only where the plasmon lies under 5 eV.", "At 633 nm, depending on the polarisation, the reflectance runs from 84 to 87%, a contrast of 3 points.", "Between 0.5 and 5 eV, a small sphere of it in water absorbs with its most prominent peak at 3.75 eV, where its cross-section for each volume is 161 μm² per μm³ and ε is −3.2 + 2.0i for the polarisation that absorbs most. The sphere's plasmon needs ε₁ near −3.5 and a small ε₂."]}, "run_times": {"this_property": ["r²SCAN single point with independent-particle optics (14 atoms, 200 k-points, 100-point k-mesh for the optics, 199 bands, k·p interpolation between the k-points): 71 s on 16 vCPUs (AMD EPYC)."]}}